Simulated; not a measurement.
{"formula": "CaGe2O5", "space_group": "C2/c", "property": "surface energy and band edges", "of": {"face": "(1 0 0)", "termination": "O, with O at 0.53 Å and CaGe2O at 1.17 Å beneath it as cut"}, "method": {"name": "r²SCAN on a slab, with HSE06 for the band edges that are marked so", "program": "dft", "known_error": "In our tests on ten faces, ionisation energies were on average 0.4 eV off in HSE06 and 0.8 in r²SCAN, and up to 1.1 and 1.7 too low (MgO), and seven faces' affinities 0.3 and 0.4 eV off on average, and up to 0.9 and 1.2; the surface energy is untested."}, "notes": ["The band edges are the crystal's own, and leave out the face's states in the gap.", "The cut breaks 6.6 Ca–O (2.39 Å) and 6.6 Ge–O (1.94 Å) bonds per nm², for the two new faces together.", "The slab is bare and stoichiometric. A learned potential (PET-OMat) chose its cut and starting positions, from which r²SCAN relaxed it, with its middle held. A reconstruction may have been missed.", "The remaining notes are on the crystal's structure and ground state.", "A measured crystal that otherwise matches it is reported with a distortion to a lower symmetry, which the calculated one lacks.", "The gap in r²SCAN is typically 20 to 30% too narrow, by our tests."], "structure": {"cell": {"a": 6.558, "b": 8.786, "c": 6.887, "beta": 113.21}, "sites": [["Ca", "4e", 0, 0.3291, 0.25], ["Ge", "4a", 0, 0, 0], ["Ge", "4e", 0, 0.685, 0.25], ["O", "4e", 0, 0.0689, 0.25], ["O", "8f", 0.1055, 0.202, 0.6017], ["O", "8f", 0.1934, 0.44, 0.9267]], "relaxed_in": "r²SCAN", "starting_structure": "a calculated one from the Materials Project", "slab": {"atoms": 96, "thickness_A": 18.1, "surface_cell": {"a": 6.89, "b": 8.79, "gamma": 90.0}}}, "values": {"surface_energy_J_per_m2": 0.68, "ionisation_energy_eV": 7.21, "electron_affinity_eV": 3.73, "ionisation_energy_hse06_eV": 8.03, "electron_affinity_hse06_eV": 3.4, "gap_at_face_eV": 3.01, "filled_surface_states_above_valence_top_eV": 0.31, "empty_surface_states_below_conduction_bottom_eV": 0.15, "tensile_surface_stress_averaged_over_directions_N_per_m": 2.4, "outer_atoms_move_out_from_slab_middle_A": {"O": -0.17}}, "ground_state": {"method": "r²SCAN", "program": "dft", "energy_above_hull_meV_per_atom": 0, "magnetic_order": "none"}, "run_times": {"this_property": ["The learned potential PET-OMat, first guess at the structure, which DFT may not use (16 atoms): 11 s on 4 vCPUs (Intel Xeon).", "The learned potential PET-OMat, screening and relaxations of candidate slabs, 3 runs (at most 128 atoms): from 3.2 min (1 face) to 9.5 min (14 faces) on 16 vCPUs, summing to 17 min.", "r²SCAN relaxation in a fixed cell, 6 runs (cell with vacuum): from 18 s (48 atoms, 9 k-points, 5 steps) to 67 s (96 atoms, 6 k-points, 7 steps) on 16 vCPUs (AMD EPYC), summing to 3.5 min.", "r²SCAN single point, 9 runs (cell with vacuum): from 14 s (48 atoms, 6 k-points) to 49 s (96 atoms, 9 k-points) on 16 vCPUs (AMD EPYC), summing to 3.4 min.", "r²SCAN single point, 3 runs (16 atoms): from 9 s (81 k-points) to 11 s (72 k-points) on 4 vCPUs (AMD EPYC), summing to 30 s.", "r²SCAN single point with band energies, 3 runs (cell with vacuum): from 64 s to 2.2 min (both of those: 96 atoms, 9 k-points, bands at 16 k-points) on 16 vCPUs (AMD EPYC), summing to 5.0 min.", "r²SCAN single point with band energies, 2 runs (16 atoms, bands at 1 k-point): 7 s (30 k-points) and 8 s (45 k-points) on 4 vCPUs (AMD EPYC).", "HSE06 single point with band energies (16 atoms, 30 k-points, bands at 1 k-point): 13 s on 16 vCPUs (AMD EPYC).", "HSE06 single point, 3 runs (cell with vacuum): from 6.8 min (48 atoms, 6 k-points) to 80 min (64 atoms, 4 k-points) on 16 vCPUs (AMD EPYC), summing to 2.4 h.", "Together these used 46 vCPU-hours.", "These runs were for 3 cuts of its faces together."]}}